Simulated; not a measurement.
{"subject": "Diffusion of V along the Σ5 (210)[001] symmetric tilt boundary of Rh (fcc)", "series": ["Solutes and the host's own atoms diffusing along the Σ5 (210)[001] symmetric tilt boundary of Rh (fcc), in which the moving element changes", "Diffusion of V along grain boundaries of Rh (fcc), in which the boundary changes", "Diffusion of V along the Σ5 (210)[001] symmetric tilt boundary of metals, in which the host changes"], "method": "Plane-wave PAW r²SCAN, at a cutoff of 450 eV, with no spin–orbit coupling, zero-point energy, tunnelling or entropy. The periodic cell has 150 sites and one defect, 8.5 Å from its images. Its size is fixed, as are the atoms at its second boundary, 13.1 Å away. The perfect crystal's cell has 108 sites, and meshes that are about as dense. A learned potential proposed the defect's forms and the hops between them, some of several atoms at once, within about 4.5 Å of the boundary. An optimiser of ours then relaxed on r²SCAN's forces the forms that might be lowest, and the forms and saddles of the lowest routes, aiming at 0.03 eV/Å, on 5 k-points and with a Gaussian smearing of 0.25 eV. It passed by those of the host's hops that the potential, corrected by the case's DFT results, put about 0.3 eV or more under their route's top. Hops in which atoms pass from site to site in a ring round the cell were left out. Each relaxed hop was traced from end to end, in steps that move no atom by more than about 1 Å, so a short one may have no points but its ends and its top. No frequencies were calculated. Each energy is a single point on 25 k-points, with a search for lower electronic states, extrapolated from a smearing of 0.15 eV. There the program solves a few k-points and interpolates to the rest, and the search's trials take a coarser mesh. The other methods are such single points on r²SCAN's deciding structures, on 25 k-points, scaled to their own volume of Rh: PBEsol (360 eV, lengths × 0.9943) and RPBE (360 eV, lengths × 1.0142). Lengths, charges and moments are r²SCAN's. A route is a chain of hops that carries V on without end, at least partly along the named direction, and its migration barrier is its highest point over that defect's lowest form. A guest and its vacancy or extra atom travel together, within about half the cell's width, so routes on which they part are left out. Each activation energy counts from the lowest state in its own cell, so where the boundary binds the mover it can have a higher one than the crystal and still carry more. An activation energy adds the cost of forming that defect from the lowest state of V in the same cell, with the host's atoms taken from or given to the perfect crystal.", "known_errors": "In random cases without a gap, a second search, twice as hard and on another potential, changed the easiest direction's value by 0.03 eV on average (2% of the mean value), and by over 0.1 eV in 4 of 32, and the other direction's by 0.02 eV on average (1% of the mean value), and by over 0.1 eV in 3 of 32. In tests, mostly of metals' grain boundaries, a new search in a cell of about twice the area changed the easiest direction's value by 0.15 eV on average (8% of the mean value), and by over 0.1 eV in 7 of 12, and the other direction's by 0.13 eV on average (6% of the mean value), and by over 0.1 eV in 3 of 11. One ordered boundary or interface at 0 K isn't a real one, which is more disordered and has many routes.", "lab_check": "This sort missed its lab check, of activation energies in metals. Differences between guests in one metal were off by 0.41 eV, or 148% of their measured size. Differences between metals' self-diffusion were off by 0.50 eV, or 54% of their measured size. Most guests' measurements are of the triple product, which includes segregation, and were compared with the route's top over the guest in the perfect crystal. The median of three of our higher-energy boundaries stood for a polycrystal. Each was taken in its easiest direction, though a real polycrystal needs the harder ones too.", "clean_boundary": {"method": "r²SCAN", "crystal": "fcc", "sigma": 5, "disorientation_deg": 36.87, "energy_J_m2": 1.457, "excess_volume_A": 0.38, "work_of_separation_J_m2": 4.15, "roomiest_hole_radius_A": 2.2, "roomiest_hole_radius_in_the_bulk_A": 1.9, "repeat_in_coincidence_cells": 1, "found_by": "A search of 1,798 trials on interatomic potentials, ranked by the learned PET-MAD, varied the grains' slide, the boundary's number of atoms and its repeat, at the crystal's composition. r²SCAN relaxed the lowest candidates, and this is the lowest of those that ended soundly, or the simplest that ties with it."}, "in_the_perfect_crystal": [{"defect": "V on a site", "searched": {"PET-MAD": {"starts": 5, "forms": 1}, "r²SCAN": {"forms": 1}}, "forms": [{"form": "A", "V": {"neighbours_A": {"Rh": [2.65, 2.65, 2.65, 2.65, 2.65, 2.65, 2.65, 2.65, 2.65, 2.65, 2.65, 2.65]}, "next_atom_beyond_those_A": 3.8, "Voronoi_volume_A3": 13.2, "from_the_nearest_Rh_site_A": 0.0, "Bader_charge_e": 1.3, "moment_muB": -0.0}, "over_the_lowest_form_eV": {"r²SCAN": 0.0}}], "lowest_form_over_the_lowest_state_of_V_here_eV": {"r²SCAN": 0.0, "PBEsol": 0.0, "RPBE": 0.0}}, {"defect": "V in place of Rh, with one Rh vacancy", "searched": {"PET-MAD": {"starts": 20, "forms": 4, "paths": 11}, "r²SCAN": {"forms": 2, "paths": 2}}, "forms": [{"form": "A", "V": {"neighbours_A": {"Rh": [2.62, 2.62, 2.62, 2.63, 2.64, 2.66, 2.66, 2.68, 2.68, 2.68, 2.68, 2.73]}, "next_atom_beyond_those_A": 3.76, "Voronoi_volume_A3": 13.3, "from_the_nearest_Rh_site_A": 0.06, "Bader_charge_e": 1.3, "moment_muB": 0.0}, "emptiest_Rh_site_before_it_was_emptied": {"neighbours_A": {"Rh": [2.69, 2.69, 2.69, 2.69, 2.69, 2.69, 2.69, 2.69, 2.69, 2.69, 2.69, 2.69]}, "next_atom_beyond_those_A": 3.8, "Voronoi_volume_A3": 13.7}, "nearest_atom_to_that_site_now_A": 2.64, "V_to_that_A": 5.32, "over_the_lowest_form_eV": {"r²SCAN": 0.0}}, {"form": "B", "V": {"neighbours_A": {"Rh": [2.6, 2.6, 2.6, 2.6, 2.65, 2.65, 2.67, 2.67, 2.67, 2.68, 2.68]}, "next_atom_beyond_those_A": 3.74, "Voronoi_volume_A3": 14.0, "from_the_nearest_Rh_site_A": 0.04, "Bader_charge_e": 1.29, "moment_muB": 0.0}, "emptiest_Rh_site_before_it_was_emptied": {"neighbours_A": {"Rh": [2.69, 2.69, 2.69, 2.69, 2.69, 2.69, 2.69, 2.69, 2.69, 2.69, 2.69, 2.69]}, "next_atom_beyond_those_A": 3.8, "Voronoi_volume_A3": 13.7}, "nearest_atom_to_that_site_now_A": 2.61, "V_to_that_A": 2.65, "over_the_lowest_form_eV": {"r²SCAN": 0.18}}], "lowest_form_over_the_lowest_state_of_V_here_eV": {"r²SCAN": 1.75, "PBEsol": 1.99, "RPBE": 1.64}, "main_hops": [{"hop": 1, "between_forms": ["B", "B"], "atoms_that_move_A": [["V", 2.61]], "V_at_the_top": {"neighbours_A": {"Rh": [2.36, 2.36, 2.37, 2.37]}, "next_atom_beyond_those_A": 2.9, "Voronoi_volume_A3": 16.5, "Bader_charge_e": 1.3, "moment_muB": -0.0}, "top_over_its_two_ends_eV": {"r²SCAN": [1.46, 1.46]}, "top_over_the_lowest_form_eV": {"r²SCAN": 1.64}}, {"hop": 2, "between_forms": ["B", "B"], "atoms_that_move_A": [["Rh", 2.54]], "Rh_at_the_top": {"neighbours_A": {"V": [2.27], "Rh": [2.47, 2.49, 2.64, 2.75, 2.75]}, "next_atom_beyond_those_A": 3.12, "Voronoi_volume_A3": 17.1, "Bader_charge_e": -0.1, "moment_muB": -0.0}, "top_over_its_two_ends_eV": {"r²SCAN": [1.59, 1.59]}, "top_over_the_lowest_form_eV": {"r²SCAN": 1.78}}], "lowest_route_in_any_direction": {"hops_in_a_repeat": 4, "repeat_A": 2.69, "highest_hop": 2, "migration_barrier_eV": {"r²SCAN": 1.78, "PBEsol": 1.92, "RPBE": 1.65}}}, {"defect": "V as an interstitial, or on a site beside an interstitial Rh atom", "not_calculated": "The learned potential put this defect's forms, and any routes that it found, over 1 eV above another's."}], "at_the_boundary": [{"defect": "V on a site", "searched": {"PET-MAD": {"starts": 27, "forms": 11}, "r²SCAN": {"forms": 5}}, "forms": [{"form": "A", "V": {"height_A": 1.16, "neighbours_A": {"Rh": [2.26, 2.51, 2.51, 2.53, 2.57, 2.59, 2.59, 2.82, 2.82, 2.85]}, "next_atom_beyond_those_A": 3.6, "Voronoi_volume_A3": 13.4, "from_the_nearest_Rh_site_A": 0.03, "Bader_charge_e": 1.27, "moment_muB": 0.0}, "over_the_lowest_form_eV": {"r²SCAN": 0.0}}], "lowest_form_over_the_lowest_state_of_V_here_eV": {"r²SCAN": 0.0, "PBEsol": 0.0, "RPBE": 0.0}}, {"defect": "V in place of Rh, with one Rh vacancy", "searched": {"PET-MAD": {"starts": 252, "forms": 252, "paths": 668}, "r²SCAN": {"forms": 31, "paths": 13, "further_tops_looked_at": 17}}, "forms": [{"form": "A", "V": {"height_A": 1.23, "neighbours_A": {"Rh": [2.25, 2.49, 2.51, 2.51, 2.57, 2.58, 2.59, 2.78, 2.85, 2.87]}, "next_atom_beyond_those_A": 3.59, "Voronoi_volume_A3": 13.4, "from_the_nearest_Rh_site_A": 0.03, "Bader_charge_e": 1.27, "moment_muB": 0.0}, "emptiest_Rh_site_before_it_was_emptied": {"height_A": 1.15, "neighbours_A": {"Rh": [2.37, 2.58, 2.58, 2.6, 2.6, 2.65, 2.65, 2.78, 2.78, 2.85]}, "next_atom_beyond_those_A": 3.63, "Voronoi_volume_A3": 14.3}, "nearest_atom_to_that_site_now_A": 2.07, "V_to_that_A": 4.48, "over_the_lowest_form_eV": {"r²SCAN": 0.0}}, {"form": "B", "V": {"height_A": 1.15, "neighbours_A": {"Rh": [2.25, 2.49, 2.5, 2.51, 2.58, 2.58, 2.58, 2.82, 2.82, 2.84]}, "next_atom_beyond_those_A": 3.59, "Voronoi_volume_A3": 13.3, "from_the_nearest_Rh_site_A": 0.06, "Bader_charge_e": 1.27, "moment_muB": 0.0}, "emptiest_Rh_site_before_it_was_emptied": {"height_A": 1.22, "neighbours_A": {"Rh": [2.37, 2.59, 2.59, 2.6, 2.61, 2.64, 2.64, 2.79, 2.83, 2.83]}, "next_atom_beyond_those_A": 3.64, "Voronoi_volume_A3": 14.4}, "nearest_atom_to_that_site_now_A": 2.06, "V_to_that_A": 4.48, "over_the_lowest_form_eV": {"r²SCAN": 0.01}}, {"form": "C", "V": {"height_A": 1.17, "neighbours_A": {"Rh": [2.25, 2.49, 2.49, 2.51, 2.55, 2.57, 2.61, 2.81, 2.81, 2.88]}, "next_atom_beyond_those_A": 3.57, "Voronoi_volume_A3": 13.3, "from_the_nearest_Rh_site_A": 0.03, "Bader_charge_e": 1.26, "moment_muB": 0.0}, "emptiest_Rh_site_before_it_was_emptied": {"height_A": 1.15, "neighbours_A": {"Rh": [2.37, 2.58, 2.58, 2.6, 2.6, 2.65, 2.65, 2.78, 2.78, 2.85]}, "next_atom_beyond_those_A": 3.63, "Voronoi_volume_A3": 14.3}, "nearest_atom_to_that_site_now_A": 2.08, "V_to_that_A": 3.78, "over_the_lowest_form_eV": {"r²SCAN": 0.04}}, {"form": "D", "V": {"height_A": 1.25, "neighbours_A": {"Rh": [2.25, 2.48, 2.49, 2.51, 2.56, 2.57, 2.61, 2.83, 2.84, 2.85]}, "next_atom_beyond_those_A": 3.57, "Voronoi_volume_A3": 13.4, "from_the_nearest_Rh_site_A": 0.04, "Bader_charge_e": 1.26, "moment_muB": -0.0}, "emptiest_Rh_site_before_it_was_emptied": {"height_A": 1.22, "neighbours_A": {"Rh": [2.37, 2.59, 2.59, 2.6, 2.61, 2.64, 2.64, 2.79, 2.83, 2.83]}, "next_atom_beyond_those_A": 3.64, "Voronoi_volume_A3": 14.4}, "nearest_atom_to_that_site_now_A": 2.08, "V_to_that_A": 3.78, "over_the_lowest_form_eV": {"r²SCAN": 0.05}}, {"form": "E", "V": {"height_A": 2.64, "neighbours_A": {"Rh": [2.49, 2.52, 2.61, 2.63, 2.65, 2.68, 2.68, 2.74, 2.75, 2.76, 2.79]}, "next_atom_beyond_those_A": 3.66, "Voronoi_volume_A3": 14.3, "from_the_nearest_Rh_site_A": 0.15, "Bader_charge_e": 1.28, "moment_muB": -0.0}, "emptiest_Rh_site_before_it_was_emptied": {"height_A": 1.22, "neighbours_A": {"Rh": [2.37, 2.59, 2.59, 2.6, 2.61, 2.64, 2.64, 2.79, 2.83, 2.83]}, "next_atom_beyond_those_A": 3.64, "Voronoi_volume_A3": 14.4}, "nearest_atom_to_that_site_now_A": 2.07, "V_to_that_A": 2.46, "over_the_lowest_form_eV": {"r²SCAN": 0.39}}, {"form": "F", "V": {"height_A": 1.85, "neighbours_A": {"Rh": [2.55, 2.6, 2.64, 2.65, 2.65, 2.66, 2.66, 2.67, 2.7, 2.75]}, "next_atom_beyond_those_A": 3.55, "Voronoi_volume_A3": 15.3, "from_the_nearest_Rh_site_A": 0.02, "Bader_charge_e": 1.28, "moment_muB": 0.0}, "emptiest_Rh_site_before_it_was_emptied": {"height_A": 1.22, "neighbours_A": {"Rh": [2.37, 2.59, 2.59, 2.6, 2.61, 2.64, 2.64, 2.79, 2.83, 2.83]}, "next_atom_beyond_those_A": 3.64, "Voronoi_volume_A3": 14.4}, "nearest_atom_to_that_site_now_A": 2.08, "V_to_that_A": 2.64, "over_the_lowest_form_eV": {"r²SCAN": 0.48}}, {"form": "G", "V": {"height_A": 1.85, "neighbours_A": {"Rh": [2.53, 2.56, 2.6, 2.67, 2.68, 2.68, 2.69, 2.69, 2.72, 2.73, 2.73]}, "next_atom_beyond_those_A": 3.6, "Voronoi_volume_A3": 14.2, "from_the_nearest_Rh_site_A": 0.02, "Bader_charge_e": 1.28, "moment_muB": 0.0}, "emptiest_Rh_site_before_it_was_emptied": {"height_A": 1.22, "neighbours_A": {"Rh": [2.37, 2.59, 2.59, 2.6, 2.61, 2.64, 2.64, 2.79, 2.83, 2.83]}, "next_atom_beyond_those_A": 3.64, "Voronoi_volume_A3": 14.4}, "nearest_atom_to_that_site_now_A": 2.08, "V_to_that_A": 4.6, "over_the_lowest_form_eV": {"r²SCAN": 0.48}}, {"form": "H", "V": {"height_A": 1.81, "neighbours_A": {"Rh": [2.52, 2.52, 2.63, 2.64, 2.66, 2.67, 2.68, 2.78, 2.78, 2.78]}, "next_atom_beyond_those_A": 3.51, "Voronoi_volume_A3": 15.1, "from_the_nearest_Rh_site_A": 0.09, "Bader_charge_e": 1.28, "moment_muB": 0.0}, "emptiest_Rh_site_before_it_was_emptied": {"height_A": 1.22, "neighbours_A": {"Rh": [2.37, 2.59, 2.59, 2.6, 2.61, 2.64, 2.64, 2.79, 2.83, 2.83]}, "next_atom_beyond_those_A": 3.64, "Voronoi_volume_A3": 14.4}, "nearest_atom_to_that_site_now_A": 2.07, "V_to_that_A": 2.53, "over_the_lowest_form_eV": {"r²SCAN": 0.49}}, {"form": "I", "V": {"height_A": 1.33, "neighbours_A": {"Rh": [2.28, 2.42, 2.47, 2.48, 2.56, 2.69, 2.78, 2.96, 2.97]}, "next_atom_beyond_those_A": 3.4, "Voronoi_volume_A3": 14.9, "from_the_nearest_Rh_site_A": 0.27, "Bader_charge_e": 1.27, "moment_muB": 0.0}, "emptiest_Rh_site_before_it_was_emptied": {"height_A": 2.78, "neighbours_A": {"Rh": [2.59, 2.59, 2.67, 2.67, 2.67, 2.69, 2.7, 2.71, 2.71, 2.72, 2.72, 2.88]}, "next_atom_beyond_those_A": 3.76, "Voronoi_volume_A3": 13.8}, "nearest_atom_to_that_site_now_A": 2.33, "V_to_that_A": 2.33, "over_the_lowest_form_eV": {"r²SCAN": 0.6}}, {"form": "J", "V": {"height_A": 1.27, "neighbours_A": {"Rh": [2.26, 2.41, 2.42, 2.52, 2.63, 2.63, 2.81, 2.81, 2.88]}, "next_atom_beyond_those_A": 3.54, "Voronoi_volume_A3": 14.7, "from_the_nearest_Rh_site_A": 0.1, "Bader_charge_e": 1.26, "moment_muB": 0.0}, "emptiest_Rh_site_before_it_was_emptied": {"height_A": 1.87, "neighbours_A": {"Rh": [2.61, 2.64, 2.64, 2.7, 2.71, 2.71, 2.73, 2.74, 2.74, 2.76, 2.76]}, "next_atom_beyond_those_A": 3.66, "Voronoi_volume_A3": 15.0}, "nearest_atom_to_that_site_now_A": 2.51, "V_to_that_A": 2.51, "over_the_lowest_form_eV": {"r²SCAN": 0.69}}], "lowest_form_over_the_lowest_state_of_V_here_eV": {"r²SCAN": 1.16, "PBEsol": 1.24, "RPBE": 1.04}, "main_hops": [{"hop": 1, "between_forms": ["E", "I"], "atoms_that_move_A": [["V", 2.2]], "V_at_the_top": {"height_A": 1.83, "neighbours_A": {"Rh": [2.33, 2.38, 2.44, 2.48, 2.59, 2.69]}, "next_atom_beyond_those_A": 2.98, "Voronoi_volume_A3": 15.6, "Bader_charge_e": 1.27, "moment_muB": 0.0}, "top_over_its_two_ends_eV": {"r²SCAN": [0.79, 0.58]}, "top_over_the_lowest_form_eV": {"r²SCAN": 1.18}}, {"hop": 2, "between_forms": ["J", "H"], "atoms_that_move_A": [["V", 2.43]], "V_at_the_top": {"height_A": 1.17, "neighbours_A": {"Rh": [2.33, 2.39, 2.39, 2.41, 2.41]}, "next_atom_beyond_those_A": 3.12, "Voronoi_volume_A3": 16.4, "Bader_charge_e": 1.26, "moment_muB": 0.0}, "top_over_its_two_ends_eV": {"r²SCAN": [0.54, 0.75]}, "top_over_the_lowest_form_eV": {"r²SCAN": 1.24}}, {"hop": 3, "between_forms": ["I", "D"], "atoms_that_move_A": [["Rh", 2.23]], "Rh_at_the_top": {"height_A": 1.67, "neighbours_A": {"Rh": [2.45, 2.47, 2.51, 2.58, 2.65], "V": [2.56]}, "next_atom_beyond_those_A": 3.07, "Voronoi_volume_A3": 16.6, "Bader_charge_e": -0.1, "moment_muB": 0.0}, "top_over_its_two_ends_eV": {"r²SCAN": [0.64, 1.19]}, "top_over_the_lowest_form_eV": {"r²SCAN": 1.24}}, {"hop": 4, "between_forms": ["one that isn't listed", "G"], "atoms_that_move_A": [["Rh", 2.28]], "Rh_at_the_top": {"height_A": 1.87, "neighbours_A": {"Rh": [2.43, 2.49, 2.52, 2.56, 2.62, 2.82, 2.9, 2.98]}, "next_atom_beyond_those_A": 3.39, "Voronoi_volume_A3": 16.5, "Bader_charge_e": 0.02, "moment_muB": -0.0}, "top_over_the_lowest_form_eV": {"r²SCAN": 1.55}}, {"hop": 5, "between_forms": ["G", "F"], "atoms_that_move_A": [["Rh", 2.6], ["Rh", 2.56]], "Rh_at_the_top": {"height_A": 1.14, "neighbours_A": {"Rh": [2.45, 2.46, 2.47, 2.6, 2.62, 2.7, 2.82]}, "next_atom_beyond_those_A": 3.13, "Voronoi_volume_A3": 15.5, "Bader_charge_e": -0.03, "moment_muB": -0.0}, "top_over_its_two_ends_eV": {"r²SCAN": [1.14, 1.14]}, "top_over_the_lowest_form_eV": {"r²SCAN": 1.62}}], "lowest_route_along_[001]": {"hops_in_a_repeat": 14, "repeat_A": {"[001]": 3.8, "[1-20]": 0.0}, "highest_hop": 3, "migration_barrier_eV": {"r²SCAN": 1.24, "PBEsol": 1.38, "RPBE": 1.19}}, "lowest_route_along_[1-20]": {"hops_in_a_repeat": 9, "repeat_A": {"[001]": 1.9, "[1-20]": 4.25}, "highest_hop": 5, "migration_barrier_eV": {"r²SCAN": 1.62, "PBEsol": 1.66, "RPBE": 1.47}}}, {"defect": "V as an interstitial, or on a site beside an interstitial Rh atom", "searched": {"PET-MAD": {"starts": 155, "forms": 35, "paths": 493}, "r²SCAN": {"forms": 8, "paths": 8, "further_tops_looked_at": 11}}, "forms": [{"form": "A", "V": {"height_A": 0.14, "neighbours_A": {"Rh": [2.25, 2.31, 2.4, 2.42, 2.42, 2.48, 2.48]}, "next_atom_beyond_those_A": 2.73, "Voronoi_volume_A3": 11.6, "from_the_nearest_Rh_site_A": 2.07, "Bader_charge_e": 1.24, "moment_muB": 0.0}, "over_the_lowest_form_eV": {"r²SCAN": 0.0}}, {"form": "B", "V": {"height_A": 1.21, "neighbours_A": {"Rh": [2.35, 2.41, 2.43, 2.45, 2.57, 2.63, 2.65, 2.71, 2.78]}, "next_atom_beyond_those_A": 3.07, "Voronoi_volume_A3": 13.3, "from_the_nearest_Rh_site_A": 0.27, "Bader_charge_e": 1.28, "moment_muB": 0.0}, "Rh_atom_farthest_off_a_site": {"height_A": 0.19, "neighbours_A": {"Rh": [2.35, 2.43, 2.5, 2.52, 2.55, 2.56, 2.7, 2.78, 2.83], "V": [2.43]}, "next_atom_beyond_those_A": 3.31, "Voronoi_volume_A3": 12.5, "from_the_nearest_Rh_site_A": 2.01}, "V_to_that_A": 2.43, "host_atoms_well_off_their_sites": 1, "over_the_lowest_form_eV": {"r²SCAN": 0.31}}, {"form": "C", "V": {"height_A": 0.03, "neighbours_A": {"Rh": [2.27, 2.27, 2.38, 2.38, 2.41, 2.41]}, "next_atom_beyond_those_A": 3.32, "Voronoi_volume_A3": 13.9, "from_the_nearest_Rh_site_A": 1.9, "Bader_charge_e": 1.24, "moment_muB": 0.0}, "host_atoms_well_off_their_sites": 2, "over_the_lowest_form_eV": {"r²SCAN": 0.56}}, {"form": "D", "V": {"height_A": 0.39, "neighbours_A": {"Rh": [2.2, 2.37, 2.45, 2.45, 2.54, 2.65, 2.66, 2.68, 2.68, 2.92]}, "next_atom_beyond_those_A": 3.59, "Voronoi_volume_A3": 12.5, "from_the_nearest_Rh_site_A": 1.7, "Bader_charge_e": 1.24, "moment_muB": 0.0}, "Rh_atom_farthest_off_a_site": {"height_A": 0.03, "neighbours_A": {"Rh": [2.45, 2.48, 2.51, 2.52, 2.7, 2.7, 2.85, 2.9, 2.98, 3.13]}, "next_atom_beyond_those_A": 3.49, "Voronoi_volume_A3": 15.4, "from_the_nearest_Rh_site_A": 1.72}, "V_to_that_A": 3.8, "host_atoms_well_off_their_sites": 3, "over_the_lowest_form_eV": {"r²SCAN": 1.08}}], "lowest_form_over_the_lowest_state_of_V_here_eV": {"r²SCAN": 0.82, "PBEsol": 0.85, "RPBE": 0.73}, "main_hops": [{"hop": 1, "between_forms": ["A", "B"], "atoms_that_move_A": [["Rh", 2.06], ["V", 2.04]], "V_at_the_top": {"height_A": 0.68, "neighbours_A": {"Rh": [2.26, 2.38, 2.38, 2.4, 2.44]}, "next_atom_beyond_those_A": 2.69, "Voronoi_volume_A3": 13.1, "Bader_charge_e": 1.25, "moment_muB": 0.0}, "top_over_its_two_ends_eV": {"r²SCAN": [0.93, 0.62]}, "top_over_the_lowest_form_eV": {"r²SCAN": 0.93}}, {"hop": 2, "between_forms": ["B", "B"], "atoms_that_move_A": [["Rh", 2.3], ["Rh", 2.3]], "Rh_at_the_top": {"height_A": 0.57, "neighbours_A": {"V": [2.33], "Rh": [2.42, 2.49, 2.5, 2.57, 2.77, 2.83, 2.84]}, "next_atom_beyond_those_A": 2.97, "Voronoi_volume_A3": 14.5, "Bader_charge_e": -0.16, "moment_muB": -0.0}, "top_over_its_two_ends_eV": {"r²SCAN": [0.64, 0.64]}, "top_over_the_lowest_form_eV": {"r²SCAN": 0.94}}, {"hop": 3, "between_forms": ["C", "one that isn't listed"], "atoms_that_move_A": [["V", 1.95], ["Rh", 1.68]], "V_at_the_top": {"height_A": 0.8, "neighbours_A": {"Rh": [2.25, 2.25, 2.27, 2.45, 2.45, 2.64, 2.65]}, "next_atom_beyond_those_A": 3.01, "Voronoi_volume_A3": 12.9, "Bader_charge_e": 1.22, "moment_muB": 0.0}, "top_over_the_lowest_form_eV": {"r²SCAN": 1.39}}, {"hop": 4, "between_forms": ["D", "A"], "atoms_that_move_A": [["Rh", 1.73], ["Rh", 1.72], ["Rh", 0.93]], "Rh_at_the_top": {"height_A": 0.83, "neighbours_A": {"Rh": [2.35, 2.49, 2.5, 2.57, 2.67, 2.75, 2.87]}, "next_atom_beyond_those_A": 3.16, "Voronoi_volume_A3": 16.2, "Bader_charge_e": 0.04, "moment_muB": -0.0}, "top_over_its_two_ends_eV": {"r²SCAN": [0.41, 1.49]}, "top_over_the_lowest_form_eV": {"r²SCAN": 1.49}}, {"hop": 5, "between_forms": ["C", "D"], "atoms_that_move_A": [["V", 1.79], ["Rh", 1.16]], "V_at_the_top": {"height_A": 0.04, "neighbours_A": {"Rh": [2.17, 2.18, 2.43, 2.47]}, "next_atom_beyond_those_A": 2.8, "Voronoi_volume_A3": 13.6, "Bader_charge_e": 1.21, "moment_muB": 0.0}, "top_over_its_two_ends_eV": {"r²SCAN": [0.93, 0.41]}, "top_over_the_lowest_form_eV": {"r²SCAN": 1.5}}], "lowest_route_along_[001]": {"hops_in_a_repeat": 3, "repeat_A": {"[001]": 3.8, "[1-20]": 0.0}, "highest_hop": 2, "migration_barrier_eV": {"r²SCAN": 0.94, "PBEsol": 1.05, "RPBE": 0.89}}, "lowest_route_along_[1-20]": {"hops_in_a_repeat": 4, "repeat_A": {"[001]": 1.9, "[1-20]": 4.25}, "highest_hop": 5, "migration_barrier_eV": {"r²SCAN": 1.5, "PBEsol": 1.68, "RPBE": 1.4}}}], "result": {"in the perfect crystal": {"carried_in_r²SCAN_by": "V in place of Rh, with one Rh vacancy", "activation_energy_eV": {"r²SCAN": 3.53, "PBEsol": 3.91, "RPBE": 3.29}}, "along [001]": {"carried_in_r²SCAN_by": "V as an interstitial, or on a site beside an interstitial Rh atom", "activation_energy_eV": {"r²SCAN": 1.76, "PBEsol": 1.9, "RPBE": 1.62}}, "along [1-20]": {"carried_in_r²SCAN_by": "V as an interstitial, or on a site beside an interstitial Rh atom", "activation_energy_eV": {"r²SCAN": 2.31, "PBEsol": 2.53, "RPBE": 2.13}}, "segregation_energy_eV_negative_if_bound": {"r²SCAN": -0.2, "PBEsol": -0.21, "RPBE": -0.16}, "easiest_top_over_the_lowest_state_in_the_perfect_crystal_eV": {"r²SCAN": 1.56, "PBEsol": 1.7, "RPBE": 1.45}, "easiest_direction_less_the_perfect_crystal_eV": {"r²SCAN": -1.77, "PBEsol": -2.01, "RPBE": -1.67}, "agreement": "The methods agree on the sign. In r²SCAN, PBEsol and RPBE the activation energy is lower along the boundary. They span 0.34 eV, or 17% of the largest.", "with_the_segregation_energy_counted": {"about": "That difference plus the segregation energy is the change in the activation energy of the flux of V, while it's dilute and in equilibrium with the perfect crystal. A strongly bound one soon fills its sites, and then gains less.", "easiest_direction_less_the_perfect_crystal_eV": {"r²SCAN": -1.97, "PBEsol": -2.21, "RPBE": -1.83}, "agreement": "The methods agree on the sign. In r²SCAN, PBEsol and RPBE that flux has a lower activation energy along the boundary. They span 0.38 eV, or 17% of the largest."}, "log10_rates": {"about": "The common logarithm of (kT/h) exp(−E/kT), per second, with that activation energy as E. The prefactor is assumed, and entropies and correlation are left out, so it may be off by a few powers of ten.", "at_100_C": {"easiest direction": {"r²SCAN": -10.9, "PBEsol": -12.8, "RPBE": -9.0, "spread": 3.8}, "perfect crystal": {"r²SCAN": -34.8, "PBEsol": -39.9, "RPBE": -31.5, "spread": 8.4}}, "at_400_C": {"easiest direction": {"r²SCAN": -0.0, "PBEsol": -1.1, "RPBE": 1.0, "spread": 2.1}, "perfect crystal": {"r²SCAN": -13.3, "PBEsol": -16.1, "RPBE": -11.5, "spread": 4.6}}}}, "structures": {"of": "V as an interstitial, or on a site beside an interstitial Rh atom, at the boundary, relaxed in r²SCAN", "cell_A": [[9.5016, -4.2492, 0.0], [0.0, 8.4984, 0.0], [0.0, 0.0, 26.248]], "boundary_at_z_A": 13.12, "symbols": "Rh Rh Rh Rh Rh Rh Rh Rh Rh Rh Rh Rh Rh Rh Rh Rh Rh Rh Rh Rh Rh Rh Rh Rh Rh Rh Rh Rh Rh Rh Rh Rh Rh Rh Rh Rh Rh Rh Rh Rh Rh Rh Rh Rh Rh Rh Rh Rh Rh Rh Rh Rh Rh Rh Rh Rh Rh Rh Rh Rh Rh Rh Rh Rh Rh Rh Rh Rh Rh Rh Rh Rh Rh Rh Rh Rh Rh Rh Rh Rh Rh Rh Rh Rh Rh Rh Rh Rh Rh Rh Rh Rh Rh Rh Rh Rh Rh Rh Rh Rh Rh Rh Rh Rh Rh Rh Rh Rh Rh Rh Rh Rh Rh Rh Rh Rh Rh Rh Rh Rh Rh Rh Rh Rh Rh Rh Rh Rh Rh Rh Rh Rh Rh Rh Rh Rh Rh Rh Rh Rh Rh Rh Rh Rh Rh Rh Rh Rh Rh Rh V", "lowest_form_A": [[0.95, 2.61, 1.15], [2.85, 0.88, 1.79], [2.85, 0.83, 24.38], [0.95, 2.54, 25.02], [0.95, 0.02, 26.21], [4.75, 2.61, 1.15], [6.65, 0.88, 1.79], [6.65, 0.83, 24.38], [4.75, 2.54, 25.02], [4.75, 0.02, 26.21], [2.85, 6.86, 1.15], [4.75, 5.13, 1.79], [4.75, 5.08, 24.38], [2.85, 6.79, 25.02], [2.85, 4.27, 26.21], [8.55, 2.61, 1.15], [10.45, 0.88, 1.79], [10.45, 0.83, 24.38], [8.55, 2.54, 25.02], [8.55, 0.02, 26.21], [6.65, 6.86, 1.15], [8.55, 5.13, 1.79], [8.55, 5.08, 24.38], [6.65, 6.79, 25.02], [6.65, 4.27, 26.21], [-0.95, 3.44, 2.68], [0.95, 1.71, 3.57], [2.85, 0.04, 4.37], [-0.95, 2.58, 5.23], [0.95, 0.89, 6.11], [0.95, 3.45, 6.89], [2.85, 1.75, 7.78], [0.96, 0.06, 8.65], [0.95, 2.62, 9.42], [2.85, 0.9, 10.37], [-0.98, 3.45, 11.21], [0.77, 1.72, 11.89], [0.92, 4.22, 13.09], [0.88, 1.58, 14.32], [-0.96, 3.34, 14.95], [2.85, 0.78, 15.85], [0.95, 2.51, 16.75], [-0.94, 4.2, 17.55], [2.85, 1.66, 18.4], [0.95, 3.36, 19.28], [0.95, 0.8, 20.06], [-0.95, 2.5, 20.94], [0.95, 4.2, 21.81], [0.95, 1.64, 22.6], [-0.95, 3.37, 23.49], [2.85, 3.43, 2.68], [4.75, 1.71, 3.57], [6.65, 0.03, 4.37], [2.85, 2.58, 5.23], [4.75, 0.89, 6.11], [4.75, 3.45, 6.88], [6.66, 1.75, 7.76], [4.74, 0.06, 8.65], [4.75, 2.62, 9.42], [6.69, 0.87, 10.26], [2.85, 3.53, 11.1], [4.93, 1.72, 11.89], [4.79, 4.22, 13.09], [4.82, 1.58, 14.32], [2.85, 3.36, 15.04], [6.69, 0.77, 15.88], [4.75, 2.51, 16.75], [2.85, 4.22, 17.6], [6.65, 1.65, 18.4], [4.75, 3.36, 19.28], [4.75, 0.8, 20.06], [2.85, 2.5, 20.94], [4.75, 4.2, 21.81], [4.75, 1.64, 22.6], [2.85, 3.37, 23.49], [0.95, 7.69, 2.68], [2.85, 5.96, 3.56], [4.75, 4.28, 4.36], [0.95, 6.84, 5.22], [2.85, 5.15, 6.07], [2.85, 7.7, 6.89], [4.74, 6.01, 7.76], [2.85, 4.32, 8.57], [2.85, 6.88, 9.45], [4.76, 5.15, 10.31], [0.93, 7.68, 11.23], [2.85, 6.0, 11.9], [2.85, 8.39, 13.14], [2.85, 5.84, 14.28], [0.94, 7.57, 14.96], [4.75, 5.04, 15.85], [2.85, 6.76, 16.72], [0.95, 8.45, 17.53], [4.75, 5.91, 18.4], [2.85, 7.6, 19.27], [2.85, 5.06, 20.09], [0.95, 6.75, 20.94], [2.85, 8.46, 21.8], [2.85, 5.89, 22.6], [0.95, 7.62, 23.48], [6.65, 3.44, 2.68], [8.55, 1.72, 3.56], [10.45, 0.03, 4.36], [6.65, 2.58, 5.23], [8.56, 0.89, 6.1], [8.56, 3.45, 6.89], [10.46, 1.76, 7.76], [8.57, 0.05, 8.61], [8.56, 2.61, 9.43], [10.44, 0.9, 10.31], [6.68, 3.45, 11.21], [8.54, 1.72, 11.9], [8.54, 4.23, 13.1], [8.55, 1.61, 14.28], [6.66, 3.34, 14.95], [10.45, 0.79, 15.85], [8.55, 2.51, 16.73], [6.64, 4.2, 17.55], [10.46, 1.66, 18.4], [8.55, 3.36, 19.27], [8.56, 0.8, 20.07], [6.65, 2.5, 20.94], [8.55, 4.2, 21.8], [8.55, 1.64, 22.6], [6.65, 3.37, 23.48], [4.75, 7.69, 2.68], [6.65, 5.96, 3.56], [8.55, 4.28, 4.37], [4.75, 6.84, 5.22], [6.65, 5.14, 6.1], [6.65, 7.7, 6.89], [8.55, 6.0, 7.76], [6.64, 4.3, 8.61], [6.64, 6.86, 9.43], [8.51, 5.12, 10.26], [4.77, 7.68, 11.23], [6.66, 5.97, 11.9], [6.66, 8.48, 13.1], [6.66, 5.86, 14.28], [4.76, 7.57, 14.96], [8.51, 5.02, 15.88], [6.65, 6.76, 16.73], [4.75, 8.45, 17.53], [8.55, 5.9, 18.4], [6.65, 7.61, 19.27], [6.65, 5.05, 20.07], [4.75, 6.75, 20.94], [6.65, 8.45, 21.8], [6.65, 5.89, 22.6], [4.75, 7.62, 23.49], [2.85, 2.29, 12.99]], "top_of_the_easiest_route_A": [[0.95, 2.61, 1.15], [2.85, 0.88, 1.79], [2.85, 0.83, 24.38], [0.95, 2.54, 25.02], [0.95, 0.02, 26.21], [4.75, 2.61, 1.15], [6.65, 0.88, 1.79], [6.65, 0.83, 24.38], [4.75, 2.54, 25.02], [4.75, 0.02, 26.21], [2.85, 6.86, 1.15], [4.75, 5.13, 1.79], [4.75, 5.08, 24.38], [2.85, 6.79, 25.02], [2.85, 4.27, 26.21], [8.55, 2.61, 1.15], [10.45, 0.88, 1.79], [10.45, 0.83, 24.38], [8.55, 2.54, 25.02], [8.55, 0.02, 26.21], [6.65, 6.86, 1.15], [8.55, 5.13, 1.79], [8.55, 5.08, 24.38], [6.65, 6.79, 25.02], [6.65, 4.27, 26.21], [-0.95, 3.41, 2.68], [0.95, 1.67, 3.56], [2.85, -0.02, 4.36], [-0.96, 2.51, 5.23], [0.95, 0.8, 6.1], [0.95, 3.36, 6.87], [2.84, 1.63, 7.75], [0.95, -0.09, 8.63], [0.94, 2.47, 9.45], [2.86, 0.72, 10.32], [-0.91, 3.21, 11.35], [0.95, 4.39, 13.13], [-0.06, 1.88, 13.69], [-1.04, 3.61, 15.06], [2.85, 0.94, 15.8], [0.94, 2.65, 16.64], [-0.94, 4.35, 17.55], [2.84, 1.78, 18.37], [0.95, 3.46, 19.25], [0.95, 0.89, 20.04], [-0.95, 2.57, 20.93], [0.95, 4.26, 21.79], [0.95, 1.68, 22.59], [-0.95, 3.4, 23.48], [2.85, 3.41, 2.68], [4.75, 1.67, 3.56], [6.65, -0.02, 4.36], [2.85, 2.51, 5.23], [4.75, 0.79, 6.1], [4.74, 3.34, 6.89], [6.65, 1.63, 7.77], [4.78, -0.1, 8.6], [4.73, 2.46, 9.43], [6.65, 0.74, 10.31], [2.86, 3.28, 11.18], [4.74, 1.54, 11.88], [4.76, 4.22, 13.05], [4.86, 1.8, 14.29], [2.93, 3.62, 15.1], [6.63, 0.96, 15.9], [4.76, 2.67, 16.76], [2.84, 4.35, 17.57], [6.66, 1.79, 18.4], [4.75, 3.47, 19.28], [4.75, 0.9, 20.06], [2.85, 2.57, 20.93], [4.75, 4.26, 21.8], [4.75, 1.69, 22.59], [2.85, 3.4, 23.48], [0.95, 7.66, 2.69], [2.85, 5.93, 3.56], [4.75, 4.23, 4.36], [0.95, 6.76, 5.23], [2.85, 5.05, 6.09], [2.85, 7.6, 6.9], [4.75, 5.88, 7.76], [2.85, 4.16, 8.62], [2.85, 6.71, 9.43], [4.76, 5.0, 10.29], [0.95, 7.52, 11.24], [2.87, 5.78, 11.85], [3.02, 8.18, 12.91], [2.86, 6.03, 14.27], [0.93, 7.83, 14.84], [4.78, 5.21, 15.86], [2.84, 6.93, 16.71], [0.96, 8.6, 17.47], [4.74, 6.04, 18.4], [2.85, 7.71, 19.26], [2.85, 5.15, 20.08], [0.95, 6.83, 20.94], [2.85, 8.51, 21.8], [2.85, 5.94, 22.6], [0.95, 7.65, 23.49], [6.65, 3.41, 2.69], [8.55, 1.67, 3.57], [10.45, -0.02, 4.36], [6.65, 2.51, 5.23], [8.55, 0.8, 6.1], [8.55, 3.34, 6.9], [10.45, 1.63, 7.78], [8.56, -0.1, 8.64], [8.55, 2.46, 9.44], [10.45, 0.7, 10.32], [6.61, 3.28, 11.17], [8.54, 1.53, 11.86], [8.43, 3.99, 12.91], [8.53, 1.79, 14.26], [6.66, 3.5, 14.94], [10.45, 0.96, 15.84], [8.57, 2.66, 16.72], [6.65, 4.34, 17.55], [10.45, 1.79, 18.4], [8.56, 3.46, 19.27], [8.56, 0.9, 20.07], [6.65, 2.58, 20.94], [8.55, 4.26, 21.8], [8.55, 1.69, 22.6], [6.65, 3.4, 23.49], [4.75, 7.66, 2.68], [6.65, 5.92, 3.56], [8.55, 4.23, 4.36], [4.75, 6.76, 5.23], [6.65, 5.04, 6.09], [6.66, 7.59, 6.9], [8.56, 5.88, 7.76], [6.62, 4.15, 8.59], [6.68, 6.71, 9.44], [8.52, 4.97, 10.32], [4.8, 7.52, 11.16], [6.63, 5.78, 11.89], [6.63, 8.49, 13.05], [6.65, 6.05, 14.26], [4.77, 7.74, 14.93], [8.53, 5.17, 15.9], [6.64, 6.92, 16.75], [4.74, 8.59, 17.53], [8.55, 6.02, 18.38], [6.64, 7.72, 19.27], [6.65, 5.14, 20.06], [4.75, 6.83, 20.94], [6.65, 8.51, 21.8], [6.65, 5.94, 22.59], [4.75, 7.65, 23.49], [2.41, 2.02, 13.39], [0.93, 1.42, 11.63]]}, "run_times": ["search for forms and paths on the learned potential PET-MAD, 26 runs (107 to 151 atoms): 2 to 3,213 s each on 8 vCPUs (AMD EPYC, AMD EPYC 9755, Intel Xeon).", "search for forms and paths on the learned potential PET-MAD, 3 runs (149 to 151 atoms): 49 to 3,503 s each on 16 vCPUs (AMD EPYC 9755, Intel Xeon).", "force constants on the learned potential PET-MAD, from which DFT's optimiser starts, 33 runs (149 to 151 atoms): 44 to 198 s each on 8 vCPUs (AMD EPYC, AMD EPYC 9755, Intel Xeon).", "r²SCAN relaxations of forms, paths and saddles in the DFT code, 41 runs (149 to 151 atoms): 22 to 260 s each on one H100.", "r²SCAN single point, with a search for lower electronic states, in the DFT code, 30 runs (107 to 151 atoms): 25 to 54 s each on one H100.", "PBEsol stresses of the perfect crystal, for its lattice, in the DFT code (1 atoms): 6 s on 16 vCPUs (AMD EPYC).", "PBEsol single point, with a search for lower electronic states, in the DFT code, 13 runs (107 to 151 atoms): 18 to 29 s each on one H100.", "RPBE stresses of the perfect crystal, for its lattice, in the DFT code (1 atoms): 5 s on 16 vCPUs (AMD EPYC).", "RPBE single point, with a search for lower electronic states, in the DFT code, 13 runs (107 to 151 atoms): 20 to 38 s each on one H100.", "r²SCAN single point, with a search for lower electronic states, in the DFT code, 2 runs (108 to 150 atoms): 39 to 61 s each on one H200.", "PBEsol single point, with a search for lower electronic states, in the DFT code (150 atoms): 33 s on one H200.", "RPBE single point, with a search for lower electronic states, in the DFT code (150 atoms): 27 s on one H200.", "r²SCAN relaxations of forms, paths and saddles in the DFT code, 5 runs (107 to 108 atoms): 697 to 2,056 s each on 8 vCPUs (AMD EPYC 9755).", "PBEsol single point, with a search for lower electronic states, in the DFT code (108 atoms): 139 s on 8 vCPUs (AMD EPYC).", "RPBE single point, with a search for lower electronic states, in the DFT code (108 atoms): 259 s on 8 vCPUs (AMD EPYC)."]}